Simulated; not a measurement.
{"formula": "FeRh14Zn", "space_group": "Amm2", "property": "Bader charges", "method": {"name": "r²SCAN, with Bader's analysis of the density", "program": "our DFT code", "known_error": "In our tests on over 100 crystals, our DFT code's and VASP's mean charges of an element differed by 0.01 e in the median, and by about 0.3 e at most, in perchlorates, where our DFT code's match a calculation with all the electrons."}, "notes": ["Sites are numbered by element in the order of the structure's list, and are given only where an element's atoms differ by 0.05 e or more.", "A Bader charge is not an oxidation state: in a salt it's usually smaller, and in an alloy it also counts how the atoms share the space.", "Our own script averages the atoms' charges, and gives any maximum of the density on a bond between two like atoms of a non-metal or metalloid to those atoms.", "Electrons between the atoms, as in an electride, count as an atom's unless the density has a maximum there.", "The remaining notes are on the crystal's structure and ground state.", "r²SCAN puts the magnetic metals Cr, Fe and Co too low in energy beside many of their compounds, so one that has been made can seem unstable, most of all where that element is among its competing phases.", "r²SCAN can give a metal moments that are too large, or that the real one lacks, and can choose the wrong order."], "structure": {"cell": {"a": 8.742, "b": 5.389, "c": 9.272}, "sites": [["Fe", "2a", 0, 0, 0], ["Rh", "2b", 0.5, 0, 0.1651], ["Rh", "2b", 0.5, 0, 0.6646], ["Rh", "4c", 0.2467, 0, 0.8328], ["Rh", "4c", 0.2484, 0, 0.3317], ["Rh", "4d", 0, 0.2489, 0.7493], ["Rh", "4e", 0.5, 0.2495, 0.9153], ["Rh", "8f", 0.2471, 0.2487, 0.0817], ["Zn", "2a", 0, 0, 0.4993]], "relaxed_in": "r²SCAN", "starting_structure": "a calculated one from the Alexandria database"}, "values": {"mean_charges_e": {"Fe": 0.73, "Rh": -0.09, "Zn": 0.47}, "charges_of_unlike_sites_e": {"Rh1": 0.02, "Rh2": 0.0, "Rh3": -0.08, "Rh4": -0.05, "Rh5": -0.21, "Rh6": -0.03, "Rh7": -0.12}, "mean_basin_volumes_Å3": {"Fe": 10.2, "Rh": 14.1, "Zn": 10.5}}, "ground_state": {"method": "r²SCAN", "program": "our DFT code", "energy_above_hull_meV_per_atom": 58, "magnetic_order": "antiferromagnetic"}, "run_times": {"this_property": ["Our DFT code, r²SCAN single point with Bader charges (32 atoms, 512 k-points, spin-polarised): 23 min on 16 vCPUs (Intel Xeon)."]}}